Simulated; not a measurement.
{"series": "Core levels after a step on Mo(110), with half a layer of O in threefold hollows (2×1): HY dissociates at a bond to H", "what_changes": "the molecule HY", "about": "These values are gathered from the members' own records, and the series may have further members that aren't given here. A pair of members is compared in the methods that have both. The methods disagree on it if two put it in opposite orders, each by more than any stated margin, and it's otherwise too close to tell if one is within that margin. Signs are counted likewise. A percentage is null where the mean size is within the margin. Agreement between methods doesn't show that they're right.", "quantities": [{"quantity": "shift from the substrate's own line, of a surface atom that the species has changed, in eV", "methods_and_checks": ["Plane-wave PAW DFT in VASP 6.6.1, as the difference of total energies with and without a core hole, corrected on a surface for the hole's periodic images. Each functional takes the same structure, which r²SCAN+rVV10 in our DFT code relaxed, mostly from a learned potential's proposal. Each element's binding energies are tied to one measured line, so the functionals' agreement on their size shows little, and it's their changes between members that test them. The runs have a frozen core, and on our test molecules r²SCAN's 2p shifts of Al, Si, P and S were on average 6 to 7% larger than all-electron PySCF's, by up to 0.6 eV, and some metals' were off by as large a share or more. A small shift whose initial- and final-state parts nearly cancel can be off by a larger one. A member with unlike atoms of an element gives the sort that its note names. Unless the quantity names an element, that atom can be of another element from one member to the next, as the one that binds comes first. Outside metals each face has its own zero, its vacuum level, so a change of binding energy between faces includes that of their potentials, and spectra wouldn't show it as it stands. Members can differ in their site and coverage, and their own records have the known errors."], "members": [{"member": "H₂", "note": "3d5/2 of surface Mo bonded to 2 H, O and 10 Mo", "r²SCAN": 0.26, "RPBE": 0.22, "PBEsol": 0.2}, {"member": "H₂O", "note": "3d5/2 of surface Mo bonded to O, H and 10 Mo, and to O of the species", "r²SCAN": 0.39, "RPBE": 0.35, "PBEsol": 0.35}, {"member": "MeOH", "note": "3d5/2 of surface Mo bonded to O and 10 Mo, and to O of the species", "r²SCAN": 0.35, "RPBE": 0.3, "PBEsol": 0.3}, {"member": "NH₃", "note": "3d5/2 of surface Mo bonded to O and 10 Mo, and to N of the species", "r²SCAN": 0.26, "RPBE": 0.21, "PBEsol": 0.2}, {"member": "N₂H₄", "note": "3d5/2 of surface Mo bonded to O, H and 10 Mo, and to N of the species", "r²SCAN": 0.34, "RPBE": 0.29, "PBEsol": 0.28}], "agreement": {"margin": 0.1, "all methods": {"on_each_member's_sign": {"agree": 5, "disagree": 0}, "on_each_pair's_order": {"agree": 2, "disagree": 0, "too_close_to_tell": 8}}, "RPBE against r²SCAN": {"on_each_member's_sign": {"agree": 5, "disagree": 0}, "on_each_pair's_order": {"agree": 2, "disagree": 0, "too_close_to_tell": 8}, "mean_difference": -0.046, "mean_absolute_difference_as_percent_of_the_mean_size": 14.4, "mean_absolute_difference_in_changes_between_members_as_percent_of_their_mean_size": null}, "PBEsol against r²SCAN": {"on_each_member's_sign": {"agree": 5, "disagree": 0}, "on_each_pair's_order": {"agree": 2, "disagree": 0, "too_close_to_tell": 8}, "mean_difference": -0.054, "mean_absolute_difference_as_percent_of_the_mean_size": 16.9, "mean_absolute_difference_in_changes_between_members_as_percent_of_their_mean_size": null}}}, {"quantity": "O 1s binding energy from the Fermi level, in eV", "methods_and_checks": ["Plane-wave PAW DFT in VASP 6.6.1, as the difference of total energies with and without a core hole, corrected on a surface for the hole's periodic images. Each functional takes the same structure, which r²SCAN+rVV10 in our DFT code relaxed, mostly from a learned potential's proposal. Each element's binding energies are tied to one measured line, so the functionals' agreement on their size shows little, and it's their changes between members that test them. The runs have a frozen core, and on our test molecules r²SCAN's 2p shifts of Al, Si, P and S were on average 6 to 7% larger than all-electron PySCF's, by up to 0.6 eV, and some metals' were off by as large a share or more. A small shift whose initial- and final-state parts nearly cancel can be off by a larger one. A member with unlike atoms of an element gives the sort that its note names. Unless the quantity names an element, that atom can be of another element from one member to the next, as the one that binds comes first. Outside metals each face has its own zero, its vacuum level, so a change of binding energy between faces includes that of their potentials, and spectra wouldn't show it as it stands. Members can differ in their site and coverage, and their own records have the known errors."], "members": [{"member": "H₂O", "note": "1s of O in OH, bonded to H, and to 3 Mo of the surface", "r²SCAN": 532.12, "RPBE": 532.09, "PBEsol": 532.26}, {"member": "MeOH", "note": "1s of O in CH3O, bonded to C, and to 3 Mo of the surface", "r²SCAN": 531.94, "RPBE": 531.99, "PBEsol": 532.2}], "agreement": {"margin": 0.1, "all methods": {"on_each_member's_sign": {"agree": 2, "disagree": 0}, "on_each_pair's_order": {"agree": 0, "disagree": 0, "too_close_to_tell": 1}}, "RPBE against r²SCAN": {"on_each_member's_sign": {"agree": 2, "disagree": 0}, "on_each_pair's_order": {"agree": 0, "disagree": 0, "too_close_to_tell": 1}, "mean_difference": 0.01, "mean_absolute_difference_as_percent_of_the_mean_size": 0.0, "mean_absolute_difference_in_changes_between_members_as_percent_of_their_mean_size": 44.4}, "PBEsol against r²SCAN": {"on_each_member's_sign": {"agree": 2, "disagree": 0}, "on_each_pair's_order": {"agree": 0, "disagree": 0, "too_close_to_tell": 1}, "mean_difference": 0.2, "mean_absolute_difference_as_percent_of_the_mean_size": 0.0, "mean_absolute_difference_in_changes_between_members_as_percent_of_their_mean_size": 66.7}}}, {"quantity": "N 1s binding energy from the Fermi level, in eV", "methods_and_checks": ["Plane-wave PAW DFT in VASP 6.6.1, as the difference of total energies with and without a core hole, corrected on a surface for the hole's periodic images. Each functional takes the same structure, which r²SCAN+rVV10 in our DFT code relaxed, mostly from a learned potential's proposal. Each element's binding energies are tied to one measured line, so the functionals' agreement on their size shows little, and it's their changes between members that test them. The runs have a frozen core, and on our test molecules r²SCAN's 2p shifts of Al, Si, P and S were on average 6 to 7% larger than all-electron PySCF's, by up to 0.6 eV, and some metals' were off by as large a share or more. A small shift whose initial- and final-state parts nearly cancel can be off by a larger one. A member with unlike atoms of an element gives the sort that its note names. Unless the quantity names an element, that atom can be of another element from one member to the next, as the one that binds comes first. Outside metals each face has its own zero, its vacuum level, so a change of binding energy between faces includes that of their potentials, and spectra wouldn't show it as it stands. Members can differ in their site and coverage, and their own records have the known errors."], "members": [{"member": "NH₃", "note": "1s of N in NH2, bonded to 2 H, and to 2 Mo of the surface", "r²SCAN": 397.98, "RPBE": 398.05, "PBEsol": 398.14}, {"member": "N₂H₄", "note": "1s of N in H3N2, bonded to H and N, and to 2 Mo of the surface", "r²SCAN": 399.19, "RPBE": 399.24, "PBEsol": 399.39}], "agreement": {"margin": 0.1, "all methods": {"on_each_member's_sign": {"agree": 2, "disagree": 0}, "on_each_pair's_order": {"agree": 1, "disagree": 0}}, "RPBE against r²SCAN": {"on_each_member's_sign": {"agree": 2, "disagree": 0}, "on_each_pair's_order": {"agree": 1, "disagree": 0}, "mean_difference": 0.06, "mean_absolute_difference_as_percent_of_the_mean_size": 0.0, "mean_absolute_difference_in_changes_between_members_as_percent_of_their_mean_size": 1.7}, "PBEsol against r²SCAN": {"on_each_member's_sign": {"agree": 2, "disagree": 0}, "on_each_pair's_order": {"agree": 1, "disagree": 0}, "mean_difference": 0.18, "mean_absolute_difference_as_percent_of_the_mean_size": 0.0, "mean_absolute_difference_in_changes_between_members_as_percent_of_their_mean_size": 3.3}}}]}